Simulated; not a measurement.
{"formula": "GeSe2", "space_group": "I-42d", "property": "a dopant's or impurity's charge states, levels and formation energy", "of": {"defect": "Sn on Se's site"}, "series": ["Guests on Se's site in GeSe2 (I-42d)", "Sn on Se's site in different crystals"], "results": {"r²SCAN+rVV10": {"method": {"name": "r²SCAN+rVV10 supercell at one k-point, searched from several starting structures in PBEsol, corrected for its size, and set against HSE06's band edges, with the energies of the states that are stable or nearly so from a larger supercell of 96 atoms", "program": "VASP 6.6.1 for the supercells and the alignment of the band edges, and our DFT code for the host's permittivities, gap in HSE06 and competing phases, with our own scripts for the search, the relaxations and the size correction", "known_error": "As it's run here, against 16 measured levels of s and p elements on a site (12 in Si or Ge), this method was 0.09 eV off on average, or 7% of the gap (34% at worst), where guessing mid-gap is 31% off. That passed our mark. It gave no value for 2 more. The tests of the method as it's run here weren't blind: the calculation, and our rules for which values count, were refined after results on those cases had been seen, though nothing was fitted to them. Formation energies were checked only for 8 interstitial 3d metals in Si, and were 0.43 eV (16%) from measured ones on average, and mostly too low.", "formation_energies": "They are VASP's, all lowered by 0.01 eV, which is our DFT code's difference from it on single points at a charge of 0, each with its own elements. That is because VASP's PAW files here are lighter."}, "values": {"host_band_gap_in_HSE06_eV": 2.38, "stable_charges": [2, 0, -2], "further_charges_may_be_stable": true, "transition_levels": [{"charges": "+2/0", "above_valence_band_eV": 0.59, "below_conduction_band_eV": 1.78}, {"charges": "0/-2", "above_valence_band_eV": 1.74, "below_conduction_band_eV": 0.64}], "formation_energy_with_fermi_level_at_valence_band_top_eV": {"+4": 0.41, "+3": 0.54, "+2": 0.09, "+1": 0.71, "0": 1.28, "-1": 3.1, "-2": 4.75}, "formation_energy_with_fermi_level_in_mid_gap_eV": 1.28, "growth_for_these_energies": {"favours_the_defect": "most", "chemical_potentials_from_elements_at_0_K_eV": {"Sn": -0.54, "Se": -0.42}, "in_equilibrium_with": ["solid GeSe from Alexandria", "solid SnSe from the Materials Project"]}}, "bader_charges": {"method": "Bader's partition of r²SCAN+rVV10's density in our DFT code, on VASP's structures and spins, in units of e. They are usually much smaller than formal charges.", "by_the_cell's_charge": {"+2": {"guest": 0.95, "atom_that_it_replaces": -0.5, "nearest_neighbours": [{"element": "Se", "count": 5, "mean_charge": -0.53, "in_the_perfect_crystal": -0.5}]}, "0": {"guest": 0.76, "atom_that_it_replaces": -0.5, "nearest_neighbours": [{"element": "Ge", "count": 2, "mean_charge": 0.58, "in_the_perfect_crystal": 1.01}, {"element": "Se", "count": 4, "mean_charge": -0.55, "in_the_perfect_crystal": -0.5}]}, "−2": {"guest": 0.67, "atom_that_it_replaces": -0.5, "nearest_neighbours": [{"element": "Ge", "count": 2, "mean_charge": 0.56, "in_the_perfect_crystal": 1.01}, {"element": "Se", "count": 2, "mean_charge": -0.59, "in_the_perfect_crystal": -0.5}]}}}, "second_code": {"method": "Our DFT code repeated the stable states in r²SCAN+rVV10 as single points on VASP's structures and spins, with its own PAW files and its own energies of the elements. It then searched each for a lower electronic state, with the spin free and the atoms held. The structures, the band edges, any change in a larger supercell and any hydrogen-like estimate are taken from the first calculation, so those aren't checked.", "levels_above_valence_band": {"(+2/0)": {"VASP_eV": 0.59, "dft_eV": 0.59, "difference_as_percent_of_the_gap": -0.1}, "(0/−2)": {"VASP_eV": 1.74, "dft_eV": 1.74, "difference_as_percent_of_the_gap": 0.0}}, "formation_energy_from_the_elements_in_mid_gap": {"VASP_eV": 1.17, "dft_eV": 1.16, "difference_as_percent": -0.4}, "search_by_charge": {"+2": "It found no state more than 0.05 eV lower.", "0": "It found no state more than 0.05 eV lower.", "−2": "It found no state more than 0.05 eV lower."}}, "g0w0": {"method": "Our DFT code ran G₀W₀ from r²SCAN, without spin–orbit coupling, on the host's own cell, with a k-mesh of 4×4×4, and on the defect's closed shells, with the supercell's 48 sites and one k-point. A closed shell's quasiparticle gives the level with the atoms held, and our own code corrects that for the cell's size, taking its charge as a point. VASP's energy of the relaxation that follows is added where an electron leaves, and subtracted where one arrives. A level that takes several electrons at once is the mean of its steps. These levels weren't converged in the cell's size or checked against measurements, and a d or f level can depend strongly on the functional from which G₀W₀ starts.", "host's_gap_eV": 2.7, "levels": {"(+2/0)": {"r²SCAN+rVV10's_level_as_percent_of_HSE06's_gap": 25, "G₀W₀'s_level_above_its_valence_band_eV": 0.67, "as_percent_of_its_gap": 25, "steps": [{"from_charge": 2, "to_charge": 1, "G₀W₀'s_level_with_the_atoms_held_eV": 1.46, "r²SCAN+rVV10's_relaxation_energy_eV": 0.67, "further_fall_to_the_orientation_as_found_eV": -0.07, "note": "That relaxation is to the final state as relaxed again from its copy nearest the initial structure. The further fall is probably an artefact of this supercell and its k-point. It enters the level as a relaxation does, since the larger supercell's change counts from the orientation as found.", "change_in_a_larger_supercell_eV": -0.1}, {"from_charge": 0, "to_charge": 1, "G₀W₀'s_level_with_the_atoms_held_eV": 0.41, "r²SCAN+rVV10's_relaxation_energy_eV": 0.2, "further_fall_to_the_orientation_as_found_eV": -0.07, "note": "That relaxation is to the final state as relaxed again from its copy nearest the initial structure. The further fall is probably an artefact of this supercell and its k-point. It enters the level as a relaxation does, since the larger supercell's change counts from the orientation as found.", "change_in_a_larger_supercell_eV": 0.04}]}}}}, "HSE06": {"method": {"name": "HSE06 supercell at one k-point, with the atoms relaxed from where r²SCAN+rVV10 left them after a search in PBEsol, and corrected for its size, with r²SCAN+rVV10's changes of energy in a larger supercell of 96 atoms", "program": "Our DFT code, after the semilocal runs in VASP 6.6.1, with our own scripts for the search, the relaxations and the size correction", "known_error": "As it's run here, against 18 measured levels of s and p elements on a site (13 in Si or Ge), this method was 0.08 eV off on average, or 9% of the gap (36% at worst), and mostly too high, where guessing mid-gap is 32% off. That passed our mark. The tests of the method as it's run here weren't blind: the calculation, and our rules for which values count, were refined after results on those cases had been seen, though nothing was fitted to them."}, "values": {"host_band_gap_eV": 2.45, "stable_charges": [2, 0, -2], "transition_levels": [{"charges": "+2/0", "above_valence_band_eV": 0.66, "below_conduction_band_eV": 1.79}, {"charges": "0/-2", "above_valence_band_eV": 1.84, "below_conduction_band_eV": 0.61}]}}, "DD-RSH-CAM": {"method": {"name": "DD-RSH-CAM supercell at one k-point, with the atoms relaxed from where r²SCAN+rVV10 left them after a search in PBEsol, and corrected for its size, with r²SCAN+rVV10's changes of energy in a larger supercell of 96 atoms", "program": "Our DFT code, after the semilocal runs in VASP 6.6.1, with our own scripts for the search, the relaxations and the size correction", "known_error": "As it's run here, against 16 measured levels of s and p elements on a site (13 in Si or Ge), this method was 0.10 eV off on average, or 10% of the gap (42% at worst), and mostly too high, where guessing mid-gap is 31% off. That passed our mark. It gave no value for 2 more. The tests of the method as it's run here weren't blind: the calculation, and our rules for which values count, were refined after results on those cases had been seen, though nothing was fitted to them."}, "values": {"host_band_gap_eV": 2.85, "stable_charges": [4, 2, 0, -2], "further_charges_may_be_stable": true, "transition_levels": [{"charges": "+4/+2", "above_valence_band_eV": 0.13, "below_conduction_band_eV": 2.72}, {"charges": "+2/0", "above_valence_band_eV": 0.87, "below_conduction_band_eV": 1.98}, {"charges": "0/-2", "above_valence_band_eV": 2.09, "below_conduction_band_eV": 0.76}]}}}, "formation_energy_from_the_elements_in_mid_gap": {"about": "The guest comes from its element at 0 K, and any atom that it replaces returns to its own, so no compound limits their chemical potentials. The Fermi level is in the middle of HSE06's gap, and each method has its own lowest charge there. The elements have r²SCAN's structures and magnetic orders in each method, but for weak moments and moves worth under 0.05 eV, and any change that r²SCAN found in a larger supercell is added in each. Unless it's noted otherwise, the r²SCAN and rev-vdW-DF2 values are VASP's, shifted by our DFT code's difference from it on single points in r²SCAN. The HSE06 value comes from the same code and supercells as its levels, with no dispersion forces. The rev-vdW-DF2 value comes from single points in VASP on r²SCAN's structures and spins, at each charge within 0.5 eV of the lowest in r²SCAN. HSE06's and rev-vdW-DF2's formation energies haven't been checked against measurements.", "r²SCAN+rVV10": {"program": "VASP, shifted towards our DFT code", "charge": 0, "energy_eV": 1.16}, "HSE06": {"program": "our DFT code", "charge": 0, "energy_eV": 1.27, "by_charge_with_fermi_level_at_valence_band_top_eV": {"+2": -0.04, "0": 1.27, "−2": 4.95}}, "rev-vdW-DF2": {"program": "VASP, shifted towards our DFT code", "charge": 0, "energy_eV": 0.57}, "agreement": {"on_the_sign": "they agree", "spread_eV": 0.7, "spread_as_percent_of_the_mean_size": 70}}, "explaining_quantities": {"about": "These are for the first supercell, and the charges that came out stable, except those whose energy is only an estimate. Each functional relaxes from the last one's structure, and stops once it's predicted to gain under 8 meV more (16 in r²SCAN, after its first step), so distances may be a few hundredths of an Å off its own minimum, or still the last one's. One k-point can split bonds that should be equal, by as much as 6% for a soft centre in a narrow gap, and so a splitting of that size doesn't show a real distortion. A guest's move off its site may be false too. Orbitals are Kohn–Sham ones at the supercell's one k-point, which misses the band edges, and count from that functional's own valence-band top with no correction for the cell's charge, so they aren't transition levels. The nearest atoms needn't all be bonded.", "host_band_edges_on_r²SCAN+rVV10's_structure_with_the_mean_potentials_aligned": {"r²SCAN+rVV10": {"valence_band_top_eV": 0.0, "conduction_band_bottom_eV": 1.8}, "HSE06": {"valence_band_top_eV": -0.28, "conduction_band_bottom_eV": 2.09}}, "host_static_permittivity_in_r²SCAN_principal_values": [9.4, 9.4, 10.5], "r²SCAN+rVV10": {"moments_and_shares": "within VASP's atomic spheres", "nearest_atoms_of_the_replaced_atom_Å": {"Ge": [2.37, 2.37]}, "by_charge": {"+2": {"nearest_atoms_Å": {"Se": [2.78, 2.97, 3.0, 3.15, 3.25], "Ge": [3.39]}, "guest_off_its_site_Å": 1.74, "largest_move_of_a_host_atom_Å": 0.76, "the_cell's_moment_μB": 0, "highest_filled_orbital": {"eV": -0.14, "percent_on_the_guest": 0}, "lowest_empty_orbital": {"eV": 1.33, "percent_on_the_guest": 0}}, "0": {"nearest_atoms_Å": {"Ge": [2.77, 2.9], "Se": [3.1, 3.15, 3.21, 3.27]}, "guest_off_its_site_Å": 1.12, "largest_move_of_a_host_atom_Å": 0.49, "the_cell's_moment_μB": 0, "highest_filled_orbital": {"eV": 0.33, "percent_on_the_guest": 17}, "lowest_empty_orbital": {"eV": 1.93, "percent_on_the_guest": 8}}, "-2": {"nearest_atoms_Å": {"Ge": [2.73, 2.79], "Se": [2.73, 3.32, 3.39]}, "guest_off_its_site_Å": 0.96, "largest_move_of_a_host_atom_Å": 0.82, "the_cell's_moment_μB": 0, "highest_filled_orbital": {"eV": 0.62, "percent_on_the_guest": 6}, "lowest_empty_orbital": {"eV": 1.92, "percent_on_the_guest": 4}}}}, "HSE06": {"moments_and_shares": "Hirshfeld's and Voronoi's, in our DFT code", "nearest_atoms_of_the_replaced_atom_Å": {"Ge": [2.36, 2.36]}, "by_charge": {"+2": {"nearest_atoms_Å": {"Se": [2.78, 2.96, 3.0, 3.14, 3.25], "Ge": [3.39]}, "guest_off_its_site_Å": 1.77, "largest_move_of_a_host_atom_Å": 0.77, "the_cell's_moment_μB": 0, "highest_filled_orbital": {"eV": -0.17, "percent_on_the_guest": 2}, "lowest_empty_orbital": {"eV": 1.94, "percent_on_the_guest": 0}}, "0": {"nearest_atoms_Å": {"Ge": [2.74, 2.86], "Se": [3.12, 3.15, 3.26, 3.3]}, "guest_off_its_site_Å": 1.06, "largest_move_of_a_host_atom_Å": 0.49, "the_cell's_moment_μB": 0, "highest_filled_orbital": {"eV": 0.43, "percent_on_the_guest": 16}, "lowest_empty_orbital": {"eV": 2.48, "percent_on_the_guest": 17}}, "-2": {"nearest_atoms_Å": {"Se": [2.7, 3.36], "Ge": [2.72, 2.78]}, "guest_off_its_site_Å": 0.94, "largest_move_of_a_host_atom_Å": 0.88, "the_cell's_moment_μB": 0, "highest_filled_orbital": {"eV": 0.76, "percent_on_the_guest": 6}, "lowest_empty_orbital": {"eV": 2.55, "percent_on_the_guest": 4}}}}, "DD-RSH-CAM": {"moments_and_shares": "Hirshfeld's and Voronoi's, in our DFT code", "nearest_atoms_of_the_replaced_atom_Å": {"Ge": [2.36, 2.36]}, "by_charge": {"+4": {"nearest_atoms_Å": {"Se": [2.8, 2.95, 2.98, 3.29, 3.35]}, "guest_off_its_site_Å": 1.56, "largest_move_of_a_host_atom_Å": 1.46, "the_cell's_moment_μB": 0, "highest_filled_orbital": {"eV": -0.12, "percent_on_the_guest": 1}, "lowest_empty_orbital": {"eV": 2.06, "percent_on_the_guest": 1}}, "+2": {"nearest_atoms_Å": {"Se": [2.76, 2.95, 2.99, 3.12, 3.24], "Ge": [3.4]}, "guest_off_its_site_Å": 1.79, "largest_move_of_a_host_atom_Å": 0.77, "the_cell's_moment_μB": 0, "highest_filled_orbital": {"eV": -0.15, "percent_on_the_guest": 5}, "lowest_empty_orbital": {"eV": 2.35, "percent_on_the_guest": 0}}, "0": {"nearest_atoms_Å": {"Ge": [2.75, 2.86], "Se": [3.13, 3.16, 3.27, 3.32]}, "guest_off_its_site_Å": 1.04, "largest_move_of_a_host_atom_Å": 0.49, "the_cell's_moment_μB": 0, "highest_filled_orbital": {"eV": 0.51, "percent_on_the_guest": 18}, "lowest_empty_orbital": {"eV": 2.86, "percent_on_the_guest": 20}}, "-2": {"nearest_atoms_Å": {"Ge": [2.7, 2.77], "Se": [2.71, 3.37]}, "guest_off_its_site_Å": 0.92, "largest_move_of_a_host_atom_Å": 0.87, "the_cell's_moment_μB": 0, "highest_filled_orbital": {"eV": 0.86, "percent_on_the_guest": 6}, "lowest_empty_orbital": {"eV": 2.95, "percent_on_the_guest": 6}}}}}, "structure": {"host": {"relaxed_in": "r²SCAN+rVV10", "relaxed_by": "our DFT code", "cell": {"a": 5.793, "c": 9.642}, "sites": [["Ge", "4a", 0, 0, 0], ["Se", "8d", 0.2477, 0.25, 0.125]], "starting_structure": "a calculated one from the Materials Project"}, "defect_in_r²SCAN+rVV10": {"supercell_vectors_Å": [[-11.586, 0.0, 0.0], [0.0, -11.586, 0.0], [-5.793, -5.793, 9.642]], "the_16_nearest_atoms_from_the_guest_by_charge_Å": {"+2": [["Se", 1.78, -2.01, -0.68], ["Se", 1.83, 0.91, 2.16], ["Se", -1.43, -1.82, 1.9], ["Se", -1.39, -1.45, -2.43], ["Se", 1.54, 1.11, -2.64], ["Ge", -3.08, 0.01, -1.41], ["Ge", -2.97, 2.05, 0.43], ["Ge", 3.2, -0.33, -1.7], ["Ge", 0.08, 2.31, 3.12], ["Se", -1.26, 3.38, 1.46], ["Ge", 0.11, -0.32, -3.95], ["Ge", 3.15, 2.47, 0.84], ["Se", 1.66, 3.88, -0.33], ["Ge", -2.91, -3.26, 0.63], ["Ge", 0.08, -3.3, 3.11], ["Ge", 3.11, -3.38, 0.86]], "0": [["Ge", -2.07, -0.81, -1.65], ["Ge", -1.9, 2.09, 0.63], ["Se", -0.91, -2.17, 2.01], ["Se", 1.76, 0.65, -2.53], ["Se", 2.19, -2.3, -0.44], ["Se", 2.25, 0.87, 2.2], ["Ge", 3.53, -0.66, -1.54], ["Se", -0.95, -2.35, -3.15], ["Ge", 0.64, 2.31, 3.29], ["Se", -3.55, 0.76, 1.88], ["Ge", 0.6, -0.86, -4.06], ["Se", 2.19, 3.64, -0.35], ["Se", -0.79, 3.69, 2.08], ["Se", -3.7, -2.22, -0.55], ["Ge", -2.31, -3.65, 0.69], ["Ge", 3.66, 2.26, 0.88]], "-2": [["Ge", -2.08, 0.75, 1.6], ["Se", -1.11, 1.65, -1.88], ["Ge", -1.76, -2.0, -0.85], ["Se", 2.4, -0.82, -2.14], ["Se", 2.43, 2.34, 0.34], ["Se", 2.28, -0.66, 2.71], ["Se", -0.68, 2.22, 3.01], ["Se", -3.42, -0.67, -2.08], ["Ge", -2.18, 3.39, -0.67], ["Ge", 0.9, -2.27, -3.32], ["Ge", 3.78, 0.76, 1.54], ["Ge", 0.89, 0.81, 4.0], ["Se", -0.59, -3.65, -2.18], ["Se", 2.43, -3.57, 0.52], ["Se", -3.66, 2.41, 0.86], ["Ge", 3.82, -2.22, -0.82]]}}}, "notes": {"on all the methods": ["Charges from +4 to −2 were calculated, in a supercell of 48 atoms whose images lie 11.6 Å apart. There, at one mean-value k-point, away from Γ, VASP relaxed 139 defect structures with PBEsol, and then, with r²SCAN+rVV10, the best at each charge that the defect held. A relaxation stops, often at its first step in the second functional, once it is predicted to gain under 4 meV more in the first or 8 meV in the second (16 after its first step), and that gain is counted. One that runs out of steps may have up to 50 meV left. The size correction (after Kumagai and Oba) uses a static permittivity of 9.4 to 10.5 by axis. Of the structures in PBEsol, 84 began from random distortions, at charges of +4, +3, +2, +1, 0, −1 and −2, and one of these came to no usable end. Where PBEsol left other forms near the best there, the lowest few were relaxed in r²SCAN+rVV10 too. Last, twelve in PBEsol began from the best structure of a nearby charge, which led to a lower state at a charge of +1. That stage, with its finds carried to nearby charges, lowered the first supercell's own state by 0.05 eV at +1. Since the first supercell's size can decide between close structures, four more of them, at charges of +2, −1 and −2, were relaxed in r²SCAN+rVV10 in a larger one too. No clearly lower state came of that.", "Only the nearest neighbours are listed, so longer bonds may be left out.", "Every value leaves out spin–orbit coupling, which in r²SCAN+rVV10 narrows the host's gap by 0.06 eV (4%).", "The host was relaxed with its symmetry kept. On a coarser k-mesh that both codes took, VASP's gap with the supercell's PAW files differs from our DFT code's in HSE06 by +0.000 eV (+0.0%), and in DD-RSH-CAM by −0.019 eV (−0.7%).", "DD-RSH-CAM's share of exact exchange comes from the electronic permittivity in r²SCAN, and wasn't made self-consistent. Fitted to the screening in the random-phase approximation on r²SCAN's bands, its inverse range is 1.19 Å⁻¹.", "The search can still miss a lower structure. In 91 settled defects of a random sample, twelve further random starting structures at each charge that they held lowered the least energy at some Fermi level by over 0.1 eV in 11, in r²SCAN's first supercell. The median of those falls was 0.4 eV (17% of the gap), and the largest 1.9 eV. Counting unstable charges too, 27 of 424 states fell by over 0.1 eV. This record's values include no such further random structures.", "At a charge of +1, the search's last stage replaced its earlier state, for a gain of under 0.5 eV. That earlier state could still be the lower in a larger supercell or a hybrid.", "To scale any error here, 0.1 eV is 4.2% of this crystal's gap in HSE06. The tests and other runs of ours that the methods' notes cite mostly used earlier builds of the programs."], "on r²SCAN+rVV10": ["Aligned by the mean electrostatic potential, HSE06's valence-band top lies 0.28 eV below r²SCAN+rVV10's, and its conduction-band bottom 0.29 eV above r²SCAN+rVV10's, whose gap is 1.80 eV with the supercell's settings. Unless it is said below, a deep level stays put while those edges move, so its depth changes by that edge's shift.", "With r²SCAN+rVV10, VASP also relaxed the states that are stable or nearly so in a larger supercell, of 96 atoms whose images lie 15.1 Å apart, and corrected them likewise. That changed their energies by +0.08 eV at +2, −0.02 eV at +1, +0.03 eV at 0, −0.06 eV at −1 and +0.04 eV at −2. The results include those changes, while the structures and the relaxation that follows a capture are the first cell's. Any other charge takes the change of the nearest one that was repeated. Counting from the valence-band top, the first cell alone gave (+2/0) at 0.62 eV; (0/−2) at 1.73 eV.", "The level (+2/0) takes more than one electron at once, but there the charge +1 lies 0.03 eV higher, so near that a negative U isn't shown. The level (0/−2) takes more than one electron at once, but there the charge −1 lies 0.09 eV higher, so near that a negative U isn't shown.", "At a charge of −2, it has 2 Ge at 2.73 to 2.79 Å and 2 Se at 2.73 to 3.32 Å, where Se had 2 Ge at 2.37 Å, and lies 1.0 Å off the site, and one Se atom has moved 0.8 Å off its site. At a charge of 0, it has 2 Ge at 2.77 to 2.90 Å and 4 Se at 3.10 to 3.27 Å, where Se had 2 Ge at 2.37 Å, and lies 1.1 Å off the site. At a charge of +2, it has 5 Se at 2.78 to 3.25 Å, where Se had 2 Ge at 2.37 Å (of which 2 Ge are now 3.39 to 3.64 Å away), and lies 1.7 Å off the site, and 2 Se atoms have moved 0.6 to 0.8 Å towards the defect's site.", "At a charge of +4 it or the atoms near it can rearrange, but the best such structure that was found misses being stable by 0.32 eV where it comes nearest: it has 5 Se at 2.82 to 3.35 Å, where Se had 2 Ge at 2.37 Å (of which 2 Ge are now 4.29 to 4.74 Å away), and lies 1.5 Å off the site, and 2 Ge atoms have moved 1.3 to 1.5 Å away from the defect's site.", "The atoms then move, by 6.0 amu^½ Å in mass-weighted distance, and give 0.35 eV to phonons, so the emission peaks at 1.30 eV. By the forces that set off that motion, the phonons' mean energy is 16 meV, and so the Huang–Rhys factor is 22. That makes the band 0.17 eV wide at half its height in the cold, and 0.32 eV at 300 K. The two states' parabolas cross 1.2 eV up, which is the classical barrier to capture without light. Any error in HSE06's gap passes into these energies. That isn't among the levels above, since the state at a charge of −1 misses being stable by 0.09 eV where it comes nearest. In that state, with one unpaired electron and 63% of the atoms' spin on one Ge and two Se, it has 2 Ge at 2.72 to 2.79 Å and 2 Se at 2.80 to 3.31 Å, where Se had 2 Ge at 2.37 Å, and lies 1.0 Å off the site. Stiff modes rule the phonons' mean energy, so the Huang–Rhys factor is a lower bound. In our tests of an earlier version of this method in GaN, emission peaks were 0.15 to 0.9 eV too low, or 4 to 26% of its gap.", "The supercell's shape and volume were held, and the strain around this Sn reaches its images, so the formation energies may be too high or too low.", "The size correction reaches 2.6 eV in the first supercell, so the energy at a charge of +4 and +3 is less sure.", "The chemical potentials rest on energies at 0 K in r²SCAN+rVV10, by our DFT code, of the elements, the host and any competing phases, each relaxed within its symmetry and searched for lower magnetic states in small cells. Those phases were picked from lists of known and predicted crystals by earlier calculations and learned potentials' estimates, so one may have been missed. Unmeasured cells that seem to be only the host with a little of the guest weren't counted."], "on HSE06": ["Our DFT code then relaxed the perfect cell and seven of the defect's structures in HSE06, on the same lattice but without dispersion forces. The perfect cell's atoms moved by up to 0.02 Å, which gained 0.05 eV, and the defect's structures were given the same moves beforehand. The valence-band top and the gap of 2.44 eV are HSE06's by our DFT code for the crystal's own cell, whose atoms were relaxed likewise, but on a k-mesh and with its symmetry kept. That widened the gap by 0.07 eV.", "At each structure's end our DFT code searched for a lower electronic state, with the net spin free. The atoms were held in that search, so it can miss a state that is lower only once they have moved. For the states that count it found none more than 0.03 eV lower.", "With r²SCAN+rVV10, VASP also relaxed the states that are stable or nearly so in a larger supercell, of 96 atoms whose images lie 15.1 Å apart, and corrected them likewise. That changed their energies by +0.08 eV at +2, −0.02 eV at +1, +0.03 eV at 0, −0.06 eV at −1 and +0.04 eV at −2. HSE06 wasn't run in that cell, and its energies at those charges are given the same changes. Any other charge takes the change of the nearest one that was repeated.", "As the Fermi level rises through the gap, the defect's charge goes from +2 to 0, then −2. (+2/0) lies 0.66 eV above the valence-band top and 1.79 eV below the conduction-band bottom. It takes more than one electron at once (negative U), and there the charge +1 lies 0.11 eV higher. (0/−2) lies 1.84 eV above the valence-band top and 0.61 eV below the conduction-band bottom. It takes more than one electron at once (negative U), and there the charge −1 lies 0.14 eV higher.", "Counting from the valence-band top, the study from r²SCAN+rVV10's energies, in HSE06's gap of 2.38 eV on r²SCAN's structure, has (+2/0) at 0.59 eV; (0/−2) at 1.74 eV.", "At a charge of −2, it has 1 Se at 2.70 Å and 2 Ge at 2.72 to 2.78 Å, where Se had 2 Ge at 2.36 Å, and lies 0.9 Å off the site, and one Se atom has moved 0.9 Å off its site. At a charge of 0, it has 2 Ge at 2.74 to 2.86 Å and 4 Se at 3.12 to 3.30 Å, where Se had 2 Ge at 2.36 Å, and lies 1.1 Å off the site. At a charge of +2, it has 5 Se at 2.78 to 3.25 Å and 1 Ge at 3.39 Å, where Se had 2 Ge at 2.36 Å (of which 1 Ge is now 3.64 Å away), and lies 1.8 Å off the site, and 2 Se atoms have moved 0.6 to 0.8 Å towards the defect's site.", "At a charge of +4 it can rearrange, but the best such structure that was found misses being stable by 0.16 eV where it comes nearest: it has 5 Se at 2.82 to 3.36 Å, where Se had 2 Ge at 2.36 Å (of which 2 Ge are now 4.31 to 4.76 Å away), and lies 1.5 Å off the site, and 2 Ge atoms have moved 1.3 to 1.5 Å away from the defect's site.", "The defect's own relaxation in HSE06 gained 0.03 eV at +4, 0.02 eV at +3, 0.03 eV at +2, 0.03 eV at +1, 0.02 eV at 0, 0.03 eV at −1 and 0.03 eV at −2.", "The following capture's numbers are only for information, and aren't settled, since one of its two states isn't counted as stable. At a charge of +2 the defect can capture an electron from the conduction-band bottom, which frees 1.68 eV. The atoms then move, by 21.7 amu^½ Å in mass-weighted distance, and give 0.68 eV to phonons, so the emission peaks at 1.00 eV. Of that relaxation, 0.05 eV is the correction for the cell's size, mostly for the ions' polarisation beyond it. The motion and its forces are only those within the cell. By the forces that set off that motion, the phonons' mean energy is 15 meV, and so the Huang–Rhys factor is 46. That makes the band 0.23 eV wide at half its height in the cold, and 0.45 eV at 300 K. The two states' parabolas cross 0.37 eV up, which is the classical barrier to capture without light. Any error in HSE06's gap passes into these energies. The two charges' structures weren't found in matching places and orientations, and copies that are alike in the crystal can differ in energy in this supercell at its one k-point. So the final state was relaxed again from its copy nearest the initial structure, and ended 0.06 eV lower. The forces lead towards that copy, so the relaxation and distance above are to it. This capture is at the level (+2/+1), 0.77 eV above the valence-band top and 1.68 eV below the conduction-band bottom. That isn't among the levels above, since the state at a charge of +1 misses being stable by 0.11 eV where it comes nearest. In that state, with one unpaired electron and 46% of the atoms' spin on one Sn, one Se and one Ge, it has 2 Ge at 2.76 to 2.82 Å and 4 Se at 3.10 to 3.32 Å, where Se had 2 Ge at 2.36 Å, and lies 1.0 Å off the site.", "HSE06 often makes so wide a gap too narrow, by a few tenths of an eV or, in the widest, by over 2 eV, so levels may lie further from one edge or both than is given, and one just inside the true gap may be missed."], "on DD-RSH-CAM": ["Our DFT code then relaxed the perfect cell and seven of the defect's structures in DD-RSH-CAM, on the same lattice but without dispersion forces. The perfect cell's atoms moved by up to 0.02 Å, which gained 0.07 eV, and the defect's structures were given the same moves beforehand. The valence-band top and the gap of 2.85 eV are DD-RSH-CAM's by our DFT code for the crystal's own cell, whose atoms were relaxed likewise, but on a k-mesh and with its symmetry kept. That widened the gap by 0.09 eV. DD-RSH-CAM's share of exact exchange falls from 100% at short range to 14% at long range, which is the inverse of the crystal's electronic permittivity, and is half way between at 0.4 Å.", "At each structure's end our DFT code searched for a lower electronic state, with the net spin free. The atoms were held in that search, so it can miss a state that is lower only once they have moved. For the states that count it found none more than 0.03 eV lower.", "With r²SCAN+rVV10, VASP also relaxed the states that are stable or nearly so in a larger supercell, of 96 atoms whose images lie 15.1 Å apart, and corrected them likewise. That changed their energies by +0.08 eV at +2, −0.02 eV at +1, +0.03 eV at 0, −0.06 eV at −1 and +0.04 eV at −2. DD-RSH-CAM wasn't run in that cell, and its energies at those charges are given the same changes. Any other charge takes the change of the nearest one that was repeated.", "As the Fermi level rises through the gap, the defect's charge goes from +4 to +2, then 0, then −2. (+4/+2) lies 0.13 eV above the valence-band top and 2.72 eV below the conduction-band bottom. It takes more than one electron at once (negative U), and there the charge +3 lies 0.31 eV higher. (+2/0) lies 0.87 eV above the valence-band top and 1.98 eV below the conduction-band bottom. It takes more than one electron at once (negative U), and there the charge +1 lies 0.10 eV higher. (0/−2) lies 2.09 eV above the valence-band top and 0.76 eV below the conduction-band bottom. It takes more than one electron at once (negative U), and there the charge −1 lies 0.14 eV higher.", "Counting from the valence-band top, the study from r²SCAN+rVV10's energies, in HSE06's gap of 2.4 eV, has (+2/0) at 0.59 eV; (0/−2) at 1.74 eV. That puts (+2/0) 1.78 eV and (0/−2) 0.64 eV below HSE06's conduction-band bottom.", "At a charge of −2, it has 2 Ge at 2.70 to 2.77 Å and 1 Se at 2.71 Å, where Se had 2 Ge at 2.36 Å, and lies 0.9 Å off the site, and one Se atom has moved 0.9 Å off its site. At a charge of 0, it has 2 Ge at 2.75 to 2.86 Å and 4 Se at 3.13 to 3.32 Å, where Se had 2 Ge at 2.36 Å, and lies 1.0 Å off the site. At a charge of +2, it has 5 Se at 2.76 to 3.24 Å, where Se had 2 Ge at 2.36 Å (of which 2 Ge are now 3.40 to 3.66 Å away), and lies 1.8 Å off the site, and 2 Se atoms have moved 0.6 to 0.8 Å towards the defect's site. At a charge of +4, it has 5 Se at 2.80 to 3.35 Å, where Se had 2 Ge at 2.36 Å (of which 2 Ge are now 4.32 to 4.78 Å away), and lies 1.6 Å off the site, and 2 Ge atoms have moved 1.3 to 1.5 Å away from the defect's site.", "The defect's own relaxation in DD-RSH-CAM gained 0.03 eV at +4, 0.03 eV at +3, 0.02 eV at +2, 0.03 eV at +1, 0.02 eV at 0, 0.02 eV at −1 and 0.04 eV at −2.", "The following capture's numbers are only for information, and aren't settled, since one of its two states isn't counted as stable. At a charge of +2 the defect can capture an electron from the conduction-band bottom, which frees 1.88 eV. The atoms then move, by 21.9 amu^½ Å in mass-weighted distance, and give 0.74 eV to phonons, so the emission peaks at 1.14 eV. Of that relaxation, 0.06 eV is the correction for the cell's size, mostly for the ions' polarisation beyond it. The motion and its forces are only those within the cell. By the forces that set off that motion, the phonons' mean energy is 14 meV, and so the Huang–Rhys factor is 51. That makes the band 0.24 eV wide at half its height in the cold, and 0.47 eV at 300 K. The two states' parabolas cross 0.44 eV up, which is the classical barrier to capture without light. Any error in DD-RSH-CAM's gap passes into these energies. The two charges' structures weren't found in matching places and orientations, and copies that are alike in the crystal can differ in energy in this supercell at its one k-point. So the final state was relaxed again from its copy nearest the initial structure, and ended 0.06 eV lower. The forces lead towards that copy, so the relaxation and distance above are to it. This capture is at the level (+2/+1), 0.97 eV above the valence-band top and 1.88 eV below the conduction-band bottom. That isn't among the levels above, since the state at a charge of +1 misses being stable by 0.10 eV where it comes nearest. In that state, with one unpaired electron and 47% of the atoms' spin on one Sn, one Se and one Ge, it has 2 Ge at 2.76 to 2.82 Å and 4 Se at 3.11 to 3.33 Å, where Se had 2 Ge at 2.36 Å, and lies 1.0 Å off the site.", "That near the valence-band top, and at so high a charge, (+4/+2) may not lie in the gap at all, given the error of the correction for the cell's size.", "No charge more positive than +4 was calculated, though it may reach one, so a level may be missing, and the formation energy too high."]}, "run_times": ["HSE06 single point, with a search for lower states, in our DFT code, 2 runs (48 atoms): 146 to 287 s each on 8 vCPUs (AMD EPYC).", "HSE06 relaxation, with a search for lower states, in our DFT code, 9 runs (48 atoms): 101 to 914 s each on 8 vCPUs (AMD EPYC, Intel Xeon).", "HSE06 band edges of the host in our DFT code (6 atoms): 10 s on 16 vCPUs (AMD EPYC).", "HSE06 relaxation of the host's own cell in our DFT code (6 atoms): 11 s on 8 vCPUs (AMD EPYC).", "HSE06 band edges of the host in our DFT code (6 atoms): 81 s on 8 vCPUs (Intel Xeon).", "DD-RSH-CAM single point, with a search for lower states, in our DFT code, 2 runs (48 atoms): 196 to 311 s each on 8 vCPUs (AMD EPYC).", "DD-RSH-CAM relaxation, with a search for lower states, in our DFT code, 9 runs (48 atoms): 168 to 1,525 s each on 8 vCPUs (AMD EPYC, Intel Xeon).", "DD-RSH-CAM band edges of the host in our DFT code (6 atoms): 13 s on 16 vCPUs (AMD EPYC).", "DD-RSH-CAM relaxation of the host's own cell in our DFT code (6 atoms): 17 s on 8 vCPUs (AMD EPYC).", "DD-RSH-CAM band edges of the host in our DFT code (6 atoms): 32 s on 8 vCPUs (Intel Xeon).", "HSE06 single point of a reference in our DFT code, 2 runs (2 to 3 atoms): 12 to 17 s each on 8 vCPUs (AMD EPYC).", "r²SCAN+rVV10 single point, with a search for lower states, in our DFT code, 4 runs (48 atoms): 47 to 63 s each on 8 vCPUs (AMD EPYC).", "r²SCAN+rVV10 single point of a reference in our DFT code, 2 runs (2 to 3 atoms): 3 to 5 s each on 8 vCPUs (AMD EPYC, Intel Xeon).", "G₀W₀ of the host in our DFT code (6 atoms): 13 s on 16 vCPUs (AMD EPYC).", "G₀W₀ of a doped supercell in our DFT code, 2 runs (48 atoms): 126 to 128 s each on 16 vCPUs (Intel Xeon)."]}